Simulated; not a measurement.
{"formula": "Ca2SnTe3", "space_group": "Immm", "property": "effective masses", "method": {"name": "r²SCAN+rVV10 without spin–orbit coupling or phonons, as the bare bands' conductivity masses, averaged over each edge's carriers at 300 K", "program": "The DFT code and BoltzTraP2 26.3.1", "known_error": "In our tests against HSE06 with spin–orbit coupling, r²SCAN's mean masses were 8% off for the electrons of 12 semiconductors and 13% off for the holes of nine, which were mostly too light."}, "notes": ["A carrier's mass is the harmonic mean over directions.", "The distance to the next band is the least at one k-point, among the states within 0.1 eV of the edge.", "Spin–orbit coupling on its heavy atoms can change the masses markedly.", "Coordinates of k are in the reciprocal axes of the conventional cell.", "The remaining notes are on the crystal's structure and ground state.", "The gap in r²SCAN+rVV10 is typically 20 to 30% too narrow, by our tests."], "values": {"electron_mass_mₑ": 0.14, "electron_masses_by_direction_mₑ": {"along b": 0.049, "along a": 1.7, "along c": 7.9}, "electron_density_of_states_mass_mₑ": 0.99, "effective_density_of_conduction_states_at_300_K_per_cm3": 2.5e+19, "conduction_bottom_at": "zone-boundary point k = (0.5, 0.5, 0)", "distance_to_the_next_conduction_band_eV": 0.83, "hole_mass_mₑ": 0.31, "hole_masses_by_direction_mₑ": {"along b": 0.11, "along c": 1.6, "along a": 3.6}, "hole_density_of_states_mass_mₑ": 1.9, "effective_density_of_valence_states_at_300_K_per_cm3": 6.4e+19, "valence_top_at": "near k = (0.08, 0.5, 0.5)", "distance_to_the_next_valence_band_eV": 1.04}, "structure": {"cell": {"a": 4.493, "b": 6.347, "c": 13.545}, "sites": [["Ca", "4i", 0, 0, 0.3342], ["Sn", "2a", 0, 0, 0], ["Te", "2d", 0.5, 0, 0.5], ["Te", "4j", 0.5, 0, 0.1673]], "relaxed_in": "r²SCAN+rVV10", "starting_structure": "a calculated one from the Alexandria database"}, "ground_state": {"method": "r²SCAN+rVV10", "program": "dft", "energy_above_hull_meV_per_atom": 27, "magnetic_order": "none"}, "run_times": {"this_property": ["r²SCAN+rVV10 single point with band energies (6 atoms, 48 k-points, bands at 50 k-points): 10 s on 4 vCPUs (AMD EPYC).", "r²SCAN+rVV10 single point with band energies, 5 runs (6 atoms, 48 k-points): from 10 s (bands at 261 k-points) to 25 s (bands at 320 k-points) on 16 vCPUs, summing to 81 s.", "BoltzTraP2, band interpolation and Boltzmann transport (6 atoms, 2 bands, 775 irreducible k-points): 19 s on 4 vCPUs (AMD EPYC).", "Together these used 24 vCPU-minutes."]}}